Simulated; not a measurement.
{"formula": "Ag5UCl12", "space_group": "P-1", "property": "Bader charges", "method": {"name": "r²SCAN+rVV10, with Bader's analysis of the density", "program": "our DFT code", "known_error": "In our tests on over 100 crystals, our DFT code's and VASP's mean charges of an element differed by 0.01 e in the median, and by about 0.3 e at most, in perchlorates, where our DFT code's match a calculation with all the electrons."}, "notes": ["Sites are numbered by element in the order of the structure's list, and are given only where an element's atoms differ by 0.05 e or more.", "A Bader charge is not an oxidation state: in a salt it's usually smaller, and in an alloy it also counts how the atoms share the space.", "Our own script averages the atoms' charges, and gives any maximum of the density on a bond between two like atoms of a non-metal or metalloid to those atoms.", "The values leave out spin–orbit coupling.", "The remaining notes are on the crystal's structure and ground state.", "A partly filled 5f shell has several states in r²SCAN, and a calculation can end in one that is up to 0.1 eV per atom above the lowest, with another gap and another ranking of the magnetic orders. In our tests against measurement, r²SCAN bound uranium's fluorides and chlorides too strongly, by 0.06 to 0.24 eV per atom, and most at its highest valences.", "The ground state's moments on uranium are the spins alone, without the orbital moments that spin–orbit coupling brings. The real moments on uranium, and their order, may be quite different, or they may vanish.", "r²SCAN puts the filled 5f levels of uranium too high and the empty ones too low, which can close a gap, and then makes its magnetic order unreliable.", "Without a U, r²SCAN+rVV10 can turn an insulating oxide or halide with moments into a metal.", "r²SCAN+rVV10 can give a metal moments that are too large, or that the real one lacks, and can choose the wrong order."], "caution": "Some of these results are doubtful; see the notes after them.", "values": {"mean_charges_e": null}, "structure": {"cell": {"a": 6.475, "b": 6.391, "c": 12.459, "alpha": 86.77, "beta": 101.5, "gamma": 117.7}, "sites": [["Ag", "1a", 0, 0, 0], ["Ag", "2i", 0.2619, 0.0055, 0.7434], ["Ag", "2i", 0.3335, 0.6532, 0.9971], ["U", "1f", 0.5, 0, 0.5], ["Cl", "2i", 0.0153, 0.3037, 0.1267], ["Cl", "2i", 0.1362, 0.9979, 0.3806], ["Cl", "2i", 0.2344, 0.6814, 0.6152], ["Cl", "2i", 0.3145, 0.3519, 0.8675], ["Cl", "2i", 0.3486, 0.9732, 0.1215], ["Cl", "2i", 0.451, 0.6662, 0.3796]], "relaxed_in": "r²SCAN+rVV10", "starting_structure": "a calculated one from the Alexandria database"}, "ground_state": {"method": "r²SCAN+rVV10", "program": "our DFT code", "energy_above_hull_meV_per_atom": 21, "magnetic_order": "ferromagnetic", "kind_of_order_is_decided_in_this_method": false}, "notes_on_the_results": {"notes": ["A run for this analysis departs from the ground state's: a moment differs by 2.22 μB. So one of the two isn't converged, or they are in different states. For that reason its figures, which follow, don't count as the crystal's values.", "Bader charges, in e, as each element's mean: Ag +0.73, U +2.48 and Cl −0.51.", "Where an element's atoms differ, their charges by site are: Ag1 +0.77, Ag2 +0.71 and Ag3 +0.74.", "The atoms' regions have mean volumes, in Å³, of: Ag 17.5, U 17.3 and Cl 28.3.", "The remaining notes are on the crystal's structure and ground state.", "The magnetic order is undecided, since the lowest states are too close to rank with confidence."]}, "run_times": {"this_property": ["Our DFT code, r²SCAN+rVV10 single point with Bader charges (18 atoms, 224 k-points, spin-polarised): 10 min on 16 vCPUs (Intel Xeon)."]}}